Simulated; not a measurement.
{"formula": "K3ZnH5", "space_group": "I4/mcm", "property": "large polarons", "method": {"name": "r²SCAN, by Fröhlich's model and Feynman's solution of it, from the band masses, the Born charges and the vibrations at Γ", "program": "dft", "known_error": "In our tests on six simple semiconductors and halides, the electrons' coupling lay within 20% of the value that follows from measurements in five (listed by Devreese, arXiv:cond-mat/0004497) and was half of it in CuCl (whose measured phonon we took from memory), and holes, edges of d or f bands and compounds of Pb, Bi or Po weren't tested."}, "notes": ["Masses are in electron masses, at the polar phonons' energy from each band edge, and α is the Fröhlich coupling. The model leaves out short-range forces, which can trap a carrier whatever its α.", "Here k is in the reciprocal vectors of the cell that is given.", "The remaining notes are on the crystal's structure and ground state.", "The gap in r²SCAN is typically 20 to 30% too narrow, by our tests."], "caution": "Some of these results are doubtful; see the notes after them.", "structure": {"cell": {"a": 7.462, "c": 11.124}, "sites": [["K", "4a", 0, 0, 0.25], ["K", "8h", 0.179, 0.679, 0], ["Zn", "4b", 0, 0.5, 0.25], ["H", "4c", 0, 0, 0], ["H", "16l", 0.125, 0.625, 0.3379]], "relaxed_in": "r²SCAN", "starting_structure": "a measured one, of the deuterated compound, from the Crystallography Open Database"}, "values": {"electron_frohlich_coupling": 3.37, "electron_polaron_binding_meV": 200, "electron_polaron_mass_m_e": 1.6, "hole_frohlich_coupling": 5.63, "hole_polaron_binding_meV": null, "hole_polaron_mass_m_e": null, "mean_longitudinal_polar_phonon_meV": 57}, "ground_state": {"method": "r²SCAN", "program": "dft", "energy_above_hull_meV_per_atom": 0, "magnetic_order": "none"}, "notes_on_the_results": {"notes": ["ε∞ is 2.83 and ε₀ is 7.79, and 1/ε∞ − 1/ε₀, as a mean over directions, is 0.225. The longitudinal polar modes that screen most lie between 15 and 96 meV. One mean stands for them only roughly.", "Electrons, at a point near k = (0.22, 0, 0): the conductivity mass is 0.71, and α uses ⟨√m⟩² = 0.76. Summed over the polar modes, α is 3.37, and with a mean phonon of 57 meV the length √(ħ/2mω) is 9.4 Å. The polaron is bound by 200 meV, and its mass is 1.6. By direction and band, the masses run from about 0.50 to 1.5 or more, so one mass stands for them only roughly.", "Holes, at Γ: the conductivity mass is 2.0, and α uses ⟨√m⟩² = 2.1. Summed over the polar modes, α is 5.63, and with a mean phonon of 57 meV the length √(ħ/2mω) is 5.6 Å. The polaron is bound by 353 meV, and its mass is 12. The polaron's binding and mass count as no value, since so strongly coupled a carrier may well trap itself and hop, which a large polaron's model doesn't describe."]}, "run_times": {"this_property": ["r²SCAN DFPT Γ-point phonons, permittivity and Born charges with their ground state (18 atoms, 3×3×3 k-mesh, further k-points of its own for the field's response): 18 s on 16 vCPUs (AMD EPYC).", "r²SCAN single point with band energies, 2 runs (18 atoms, 3×3×3 k-mesh): 6 s (bands at 49 k-points) and 7 s (bands at 99 k-points) on 16 vCPUs (AMD EPYC).", "r²SCAN single point with band energies, 2 runs (18 atoms, 3×3×3 k-mesh): 6 s (bands at 3 k-points) and 7 s (bands at 1 k-point) on 4 vCPUs (AMD EPYC).", "Together these used 9.1 vCPU-minutes."]}}